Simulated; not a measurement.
{"fragment": "C2H2", "formula": "C2H2", "face": "Cu(111)", "about": "Part of a network of reactions for the thermal atomic layer deposition of Cu on itself. The slab was cut from the crystal at rev-vdW-DF2's lattice (a = 3.608 Å), and is 6.2 Å thick, with its lowest 50% of atoms held. In rev-vdW-DF2's tests of this slab with Cl, CO and an adatom, a finer k-mesh than the energies' moved an energy of adsorption by up to 0.02 eV (1.4%), a wider cell (where the site was the same) by 0.03 eV (2.2%), and more held layers by 0.04 eV (3.0%), where the percentages are of those energies' mean size.", "method": "Plane-wave PAW DFT. rev-vdW-DF2 made the structures and vibrations, from starts that learned potentials proposed, and r²SCAN+rVV10, optB88-vdW and RPBE are single points on those structures. optB88-vdW is close kin to rev-vdW-DF2, so their agreement shows little, and RPBE has no dispersion, so it binds large fragments too weakly. A star marks what is adsorbed. Each fragment is alone in its cell on a clean face, where a film that grows is crowded and rough. Energies are electronic, with no zero-point energy unless they say so. The slab is Cu64, with its lowest 32 atoms held, in a cell of 0.90 nm² by 22.5 Å, with a dipole correction. Its k-mesh is 2×2 shifted for structures and 4×4 shifted for energies, which are extrapolated from a Gaussian smearing of 0.2 eV. Each energy had a search for lower electronic states. rev-vdW-DF2's also tested for a magnet, and the other methods have spin only where it found one. Free molecules and solids were relaxed in rev-vdW-DF2 too, in cells and meshes of their own, and each method has one cutoff for them and the slab. Atoms count as bonded within 1.22 times the sum of their covalent radii plus 0.1 Å, and hollows of different stacking aren't told apart. Wavenumbers are with the slab held still, so by the reduced mass the stretch of a bond to one of its atoms is too low, by up to about half where that atom is much the lighter.", "search": "The learned potential PET-MAD relaxed 40 starts, which were made by docking it at random sites. It then tried 16 changes to the lowest. Another learned potential relaxed 96 more starts. DFT relaxed 2 of the proposed structures.", "known_errors": ["Against 9 binding energies of H, O and small molecules on Ru, Rh and Ir, derived from measurements, the mean absolute error was 0.33 eV (29% of the mean size) in rev-vdW-DF2, 0.49 (43%) in r²SCAN+rVV10, 0.33 (29%) in optB88-vdW and 0.29 (25%) in RPBE. In rev-vdW-DF2, all of them were too strong. RPBE's error is mostly that of NH₃ and two alkanes, which it binds too weakly or not at all. In rev-vdW-DF2, 7 differences between them of over 0.2 eV (0.61 on average) were 25% off, and 100% had the right sign. So rev-vdW-DF2 missed our pass mark (0.2 eV and 25%, with differences under 50% off and 85% right in sign). Trends between faces are barely tested. No measured case had a halogen, a precursor or a large ligand, or was on Mo or a compound.", "A random 75 early fragments were searched again, about three times as hard and from another seed. In rev-vdW-DF2 that found a state over 0.1 eV lower (3% of a mean formation energy) in 6 of them, by at most 0.8 eV. The larger ones among them had had about 50 to 65 starts on PET-MAD, where later ones have 112."], "adsorption_energy_eV": {"reaction": "C2H2(g) → C2H2*", "rev-vdW-DF2": -1.47, "r²SCAN+rVV10": -1.9, "optB88-vdW": -1.34, "RPBE": -0.75, "range": "1.15 eV, 84% of their mean size (0.56 eV without RPBE)", "signs": "agree"}, "formation_energy_eV": {"reaction": "2 CH4(g) → C2H2* + 3 H2(g)", "rev-vdW-DF2": 3.03, "r²SCAN+rVV10": 3.01, "optB88-vdW": 3.09, "RPBE": 3.78, "range": "0.77 eV, 24% of their mean size (0.08 eV without RPBE)", "signs": "agree"}, "desorption": {"about": "Whole, by detailed balance with an ideal gas, assuming that every collision sticks with no barrier, on 15 sites a nm². It may react sooner. The adsorbate's atoms vibrate harmonically on a rigid slab, with imaginary modes and those under 50 cm⁻¹ raised to that, which understates the entropy of what is loosely bound.", "°C": [200, 300, 400], "rev-vdW-DF2_zero_point_change_on_adsorbing_eV": 0.06, "free_energy_of_adsorption_at_10_Pa_eV": {"rev-vdW-DF2": [-0.25, 0.0, 0.25], "r²SCAN+rVV10": [-0.68, -0.43, -0.18], "optB88-vdW": [-0.12, 0.13, 0.39], "RPBE": [0.47, 0.72, 0.97]}, "log10_rate_constant_per_s": {"rev-vdW-DF2": [1.5, 4.2, 6.0], "r²SCAN+rVV10": [-3.1, 0.4, 2.8], "optB88-vdW": [2.9, 5.3, 7.0], "RPBE": [9.2, 10.5, 11.4], "range": [12.3, 10.1, 8.6], "range_without_RPBE": [6.0, 4.9, 4.2]}}, "in_rev-vdW-DF2": {"bonded": "C to 3 Cu (×2)", "bonds_to_the_slab_Å": {"C1–Cu(s)": [2.04, 2.09, 2.11], "C3–Cu(s)": [2.03, 2.1, 2.11]}, "own_bonds_Å": {"C1–H2": 1.1, "C1–C3": 1.38, "C3–H4": 1.1}, "bader_charge_e": -0.64, "bader_charges_e": {"C1": -0.38, "H2": 0.07, "C3": -0.38, "H4": 0.07}, "work_function_eV": {"clean": 5.02, "with_it": 4.56}, "d_band_centre_of_the_bonded_atoms_when_clean_eV": -2.44, "largest_move_of_a_slab_atom_Å": 0.18, "wavenumbers_cm-1": "241 257 262 372 450 658 875 917 1095 1287 2971 2990", "structure_Å": "C1 0.00 0.00 1.48; H2 -0.48 -0.28 2.43; C3 1.20 0.67 1.48; H4 1.69 0.95 2.42; Cu(s) -1.27 -0.75 0.08; Cu(s) -0.13 1.55 0.09; Cu(s) 1.30 -0.89 0.08; Cu(s) 2.46 1.42 0.07"}, "run_times": ["a search for a fragment's poses with the learned potential PET-MAD (68 atoms): 121 s on 16 vCPUs (AMD EPYC).", "relaxations with a learned potential, and not DFT (68 atoms): 10 s on one shared H100.", "rev-vdW-DF2 relaxation of a slab, 3 runs (64 to 68 atoms): 33 to 114 s each on 16 vCPUs (AMD EPYC).", "rev-vdW-DF2 single point on a slab, with a search for lower electronic states, 3 runs (64 to 68 atoms): 61 to 1,216 s each on 16 vCPUs (AMD EPYC, Intel Xeon).", "r²SCAN+rVV10 single point on a slab, with a search for lower electronic states, 2 runs (64 to 68 atoms): 156 to 222 s each on 16 vCPUs (AMD EPYC).", "optB88-vdW single point on a slab, with a search for lower electronic states, 2 runs (64 to 68 atoms): 51 to 172 s each on 16 vCPUs (AMD EPYC, Intel Xeon).", "RPBE single point on a slab, with a search for lower electronic states, 2 runs (64 to 68 atoms): 42 to 59 s each on 16 vCPUs (AMD EPYC).", "rev-vdW-DF2 force constants of an adsorbate by finite differences in the DFT code (68 atoms): 438 s on 16 vCPUs (Intel Xeon)."]}